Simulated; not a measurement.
{"formula": "CaZn3(CO3)4", "space_group": "R32", "property": "relaxed structure and formation energy", "method": {"name": "r²SCAN", "program": "dft", "known_error": "On oxides and halides in our tests, it missed measured formation enthalpies by 0.07 eV per atom and volumes by 1% on average. Its competing phases and elements may have used any of our builds. Put on one zero, their energies agreed within 0.13 meV per atom in nine of ten, but about one magnetic run in fifty ended in another state."}, "notes": ["The hull is built from a list of measured and predicted phases of these elements, in the same method. Most of those were relaxed by a learned potential and then loosely by DFT, which in a few left the potential's cell as it was.", "A label such as C1 counts that element's sites, in the structure's order.", "The formation energy is relative to fcc Ca, hcp Zn, graphite and O₂ molecules.", "Our list of phases has no other structure of this formula, so none was compared.", "The gap in r²SCAN is typically 20 to 30% too narrow, by our tests."], "caution": "Some of these results are doubtful; see the notes after them.", "structure": {"cell": {"a": 9.53, "c": 7.807}, "sites": [["Ca", "3a", 0, 0, 0], ["Zn", "9d", 0.5379, 0, 0], ["C", "3b", 0, 0, 0.5], ["C", "9e", 0.4581, 0, 0.5], ["O", "9e", 0.5932, 0, 0.5], ["O", "9e", 0.8651, 0, 0.5], ["O", "18f", 0.0076, 0.2054, 0.1807]], "relaxed_in": "r²SCAN", "before_relaxation": {"source": "a calculated one from the Alexandria database", "space_group": "R32", "cell": {"a": 9.657, "c": 7.952}, "sites": [["Ca", "3a", 0, 0, 0], ["Zn", "9d", 0.5358, 0, 0], ["C", "3b", 0, 0, 0.5], ["C", "9e", 0.46, 0, 0.5], ["O", "9e", 0.5946, 0, 0.5], ["O", "9e", 0.8655, 0, 0.5], ["O", "18f", 0.0053, 0.2033, 0.1802]]}}, "values": {"formation_energy_eV_per_atom": -1.773, "energy_above_hull_meV_per_atom": 16, "cohesive_energy_eV_per_atom": 5.33, "band_gap_eV": 4.61, "gap_is_direct": false, "least_direct_gap_eV": 4.82, "density_g_per_cm3": 3.86, "volume_Å3_per_atom": 10.23, "magnetic_order": "none", "dimensions_of_bonding": 3, "is_polar": false, "nearest_neighbours_Å": {"C–O": 1.28, "Zn–O": 2.04, "Ca–O": 2.38}, "neighbours": {"Ca": "6 O at 2.38 Å [CaO₆ trigonal prism; 6 more O at 3.17 Å]", "Zn": "6 O (2 at 2.04, 2 at 2.11 and 2 at 2.13 Å) [ZnO₆ octahedron, angles 75 to 103°]", "C1 and C2": "3 O at 1.28 to 1.29 Å", "O1 and O2": "1 C at 1.29 Å and 2 Zn at 2.11 to 2.13 Å", "O3": "1 C at 1.28 Å, 1 Zn at 2.04 Å (C–O–Zn 131°) and 1 Ca at 2.38 Å"}, "shortest_distances_of_other_pairs_Å": {"Zn–Zn": 3.36, "Ca–Zn": 3.8}, "lowest_mixture_of_other_formulas": [{"formula": "ZnCO3", "space_group": "R-3c", "share_of_atoms": 0.75, "formation_energy_eV_per_atom": -1.574, "structure_is_from": "the Materials Project"}, {"formula": "CaCO3", "space_group": "R-3c", "share_of_atoms": 0.25, "formation_energy_eV_per_atom": -2.433, "structure_is_from": "the Materials Project"}], "energy_above_that_mixture_meV_per_atom": 16}, "notes_on_the_results": {"notes": ["A learned potential took the relaxation's first steps, and DFT finished it. Its relaxation looked for no distortion of lower symmetry, except any that an order of spins or orbitals brings. A separate calculation of its harmonic phonons, in the same method, gave an imaginary mode. That may mean that the crystal would distort at 0 K. These values are for the structure as given.", "Through its 6 O, Ca shares corners with 6 Zn and 6 C. Through its 6 O, Zn shares edges with 2 Zn, and corners with 2 Ca and 6 C. Through its 3 O, C1 shares corners with 6 Zn. Through its 3 O, C2 shares corners with 2 Ca and 4 Zn.", "No moments survive from a start with parallel spins.", "The band gap is indirect, from the zone-boundary point k = (0, 1, 0.5) to a point near k = (0, 0, 0.72). The least direct gap lies at a point near k = (0, 0, 0.86). Here k is in the reciprocal axes of the conventional cell."]}, "run_times": {"relaxation_and_ground_state": ["The learned potential PET-MAD, first guess at the structure, which DFT may not use (20 atoms): 13 s on 4 vCPUs (Intel Xeon).", "r²SCAN single point, 2 runs (20 atoms): 16 s (176 k-points) and 20 s (54 k-points, spin-polarised) on 4 vCPUs (AMD EPYC).", "r²SCAN relaxation (20 atoms, 54 k-points, 5 steps): 15 s on 4 vCPUs (AMD EPYC).", "r²SCAN single point with band energies (20 atoms, 54 k-points, bands at 64 k-points): 10 s on 16 vCPUs (AMD EPYC).", "r²SCAN single point with band energies, 2 runs (20 atoms, 54 k-points): 14 s (bands at 18 k-points) and 16 s (bands at 26 k-points) on 4 vCPUs (AMD EPYC).", "Together these used 8.9 vCPU-minutes."]}}